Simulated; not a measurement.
{"formula": "LaMnInTe3", "space_group": "Cmcm", "property": "effective masses", "method": {"name": "r²SCAN+rVV10 without spin–orbit coupling or phonons, as the bare bands' conductivity masses, averaged over each edge's carriers at 300 K", "program": "The DFT code and BoltzTraP2 26.3.1", "known_error": "We have no test on magnets, whose masses depend strongly on the functional."}, "notes": ["A carrier's mass is the harmonic mean over directions.", "The distance to the next band is the least at one k-point, among the states within 0.1 eV of the edge.", "The masses are averaged over magnetic domains.", "Spin–orbit coupling on its heavy atoms can change the masses markedly.", "The moments are held in their order, which a real crystal may have lost at 300 K. Another order, even of nearly the same energy, can halve or double a heavy mass.", "The remaining notes are on the crystal's structure and ground state.", "Without a U, the gap in r²SCAN+rVV10 of a compound with moments on an open d shell can be several times too narrow.", "r²SCAN+rVV10 can choose the wrong magnetic order, or give one to a crystal that really has none."], "values": {"electron_mass_mₑ": 1.8, "electron_masses_by_direction_mₑ": {"along c": 1.5, "along a": 1.9, "along b": 2.4}, "electron_density_of_states_mass_mₑ": 4.2, "effective_density_of_conduction_states_at_300_K_per_cm3": 2.1e+20, "distance_to_the_next_conduction_band_of_its_spin_eV": 0.0, "hole_mass_mₑ": 0.61, "hole_masses_by_direction_mₑ": {"along a": 0.34, "along b": 1.0, "along c": 1.1}, "hole_density_of_states_mass_mₑ": 1.1, "effective_density_of_valence_states_at_300_K_per_cm3": 2.7e+19, "distance_to_the_next_valence_band_of_its_spin_eV": 0.26}, "structure": {"cell": {"a": 4.515, "b": 14.882, "c": 12.146}, "sites": [["La", "4a", 0, 0, 0], ["Mn", "4c", 0, 0.4655, 0.25], ["In", "4c", 0, 0.7576, 0.25], ["Te", "4c", 0, 0.0747, 0.25], ["Te", "8f", 0, 0.3577, 0.0709]], "relaxed_in": "r²SCAN+rVV10", "starting_structure": "a calculated one from the Open Quantum Materials Database"}, "ground_state": {"method": "r²SCAN+rVV10", "program": "dft", "energy_above_hull_meV_per_atom": 105, "magnetic_order": "antiferromagnetic"}, "notes_on_the_results": {"notes": ["The magnetic cell is twice as large as the crystal's primitive cell. That folds the bands, so the next band can be the same one, brought from another wavevector."]}, "run_times": {"this_property": ["r²SCAN+rVV10 single point with band energies, 7 runs (24 atoms, 48 k-points, spin-polarised): from 42 s (bands at 2 k-points) to 10 min (bands at 240 k-points) on 16 vCPUs, summing to 39 min.", "BoltzTraP2, band interpolation and Boltzmann transport (24 atoms, 18 bands, 679 irreducible k-points): 20 s on 4 vCPUs (AMD EPYC).", "Together these used 10 vCPU-hours."]}}